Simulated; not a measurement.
{"series": "Scattering at CoAl(110), with adsorbed oxygen", "what_changes": "its amount", "about": "These values are gathered from the members' own records, and the series may have further members that aren't given here. A pair of members is compared in the methods that have both. The methods disagree on it if two put it in opposite orders, each by more than any stated margin, and it's otherwise too close to tell if one is within that margin. Signs are counted likewise. A percentage is null where the mean size is within the margin. Agreement between methods doesn't show that they're right.", "quantities": [{"quantity": "drift_lost", "methods_and_checks": ["Plane-wave PAW DFT in the DFT code gave the probabilities with which the face reflects each Bloch state at the Fermi level of a half-infinite crystal into each other one. Boltzmann's equation then gave what that costs a current along the face, with the crystal's own band velocities and one mean free path for all states. Nothing is fitted. Structures were relaxed in r²SCAN (with rVV10 under a sheet), in cells about 1 nm wide, but for steps and ordered layers. A learned potential first relaxed any defects and roughness, and annealed or melted any cover that was laid at random, which may have ordered. All methods share those structures. Faces and their endings were chosen by their geometry, and not by their energies. drift_lost is 0 for a face that keeps every electron's velocity along it, and 1 for a diffuse one, and it passes 1 where electrons are turned back. One minus it is the specularity that gives a thick film the same resistivity under Fuchs' boundary condition on this crystal's own Fermi surface. That isn't the one that the free-electron formula would fit, nor the share that keeps its wavevector. The added resistivity times the thickness is for one such face on a film that is much thicker than the mean free path, and doesn't depend on that path. Both are means over the current's directions in the face, unless one is named. A point defect's cross-section is the rise in drift_lost over the flat bare face's, times the area for each defect. The atoms are frozen. Left out are roughness on scales beyond the cell, any conduction by surface states or by a covering layer itself, collisions while an electron lingers at the face, and a thin film's own quantised bands. This method missed its lab check. The main method differed from 14 measured rises in resistivity of thin single-crystal films, of 6 elemental metals, by a factor of 1.8 on average (all too low), with a guessed roughness or cover and the other face diffuse. In the one magnet it was over fourfold too low. It differed from 12 measured effects of covering or roughening a face by a factor of 2.0 on average, and on differences between one metal's covers did hardly better than predicting none. Nearly all of those measurements are from one laboratory. No compound has a firm check. Earlier calculations of scattering at faces missed too. For adsorbates in eight small cells, a cutoff of 570 eV, a thicker slab and a denser self-consistent mesh each moved drift_lost by at most 1.5%, four times the summed k-points by at most 3% (but one bare face's by 7%), and a deeper and finer relaxation by at most 6%. Cells 1.5 times as wide moved it by at most 3% for four rough faces and by +13% for an oxidised one, and raised four lone adsorbates' cross-sections by 0 to 23%. A smearing of 0.2 eV can itself change a face's reflections. Quantum wave packets, in tight-binding models fitted to DFT, were run on wide unrelaxed films 4 to 10 nm thick, with a lifetime of 15 fs. Their rise over the bulk's resistivity was the following multiple of this model's for the same finite film: 1.07 to 1.4 for rough Cu(111) and Cu(100), 1.4 to 1.6 for rough Rh(111), 1.6 to 2.4 for rough Mo(100), 0.8 to 0.9 for flat Cu(111), 1.2 to 1.3 for flat Rh(111), and 1.6 to 1.9 for flat Mo(100). On flat Cu(100) they gave a rise of 2 to 4%, where this model gives under 0.5%."]}]}